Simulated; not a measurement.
{"formula": "Cs5PaO6", "space_group": "C2/m", "property": "band gap", "method": {"name": "HSE06, without phonons or spin–orbit coupling", "program": "dft", "known_error": "We have no test on such magnets, and in our tests on 44 magnetic insulators of 3d metals HSE06 missed the measured gap by 0.7 eV on average."}, "notes": ["The least direct gap is taken within one spin.", "Spin–orbit coupling, which is left out, may narrow this gap, as it does those of UO₃'s forms by 0.4 to 1.0 eV (Wei et al., 2025).", "Without it, HSE06's gaps for four of those are 0.3 to 1.3 eV wider than the measured ones.", "HSE06's band edges were sought on its k-mesh, at points where the ground state's bands lie at or near their edges, and where its own levels pointed to a narrower gap. So a place that symmetry doesn't fix is usually taken from those bands, and is only rough.", "HSE06 with spin–orbit coupling isn't set up here for magnets.", "Coordinates of k are in the reciprocal axes of the conventional cell.", "The remaining notes are on the crystal's structure and ground state.", "Few compounds of Pa have been made, so a missing competing phase is likelier than usual.", "Without a U, r²SCAN+rVV10 can turn an insulating oxide or halide with moments into a metal.", "r²SCAN+rVV10 can give a metal moments that are too large, or that the real one lacks, and can choose the wrong order."], "caution": "The crystal's structure or ground state is in some doubt; see the notes after the results.", "structure": {"cell": {"a": 7.122, "b": 12.219, "c": 6.93, "beta": 109.7}, "sites": [["Cs", "2a", 0, 0, 0], ["Cs", "4g", 0, 0.3279, 0], ["Cs", "4h", 0, 0.1655, 0.5], ["Pa", "2d", 0, 0.5, 0.5], ["O", "4i", 0.3281, 0, 0.6985], ["O", "8j", 0.1841, 0.3789, 0.6913]], "relaxed_in": "r²SCAN+rVV10", "starting_structure": "a calculated one from the Alexandria database"}, "values": {"band_gap_eV": 0.53, "gap_type": "indirect", "valence_top_at": "zone-boundary point k = (0, 1, 0)", "conduction_bottom_at": "zone-boundary point k = (0, 1, 0.5)", "least_direct_gap_eV": 0.68, "least_direct_gap_at": "near k = (0.24, 0.96, 0.2)", "band_gap_with_spin_orbit_eV": null, "sizes_of_the_largest_moments_within_atomic_spheres_μB": {"O": 0.35, "Pa": 0.17}}, "ground_state": {"method": "r²SCAN+rVV10", "program": "dft", "energy_above_hull_meV_per_atom": 51, "band_gap_eV": 0.0, "band_gap_with_spin_orbit_eV": 0.0, "magnetic_order": "ferromagnetic"}, "notes_on_the_results": {"notes": ["Both edges belong to the minority spin.", "The structure was relaxed as a metal's, since r²SCAN+rVV10 leaves it no gap.", "The remaining notes are on the crystal's structure and ground state.", "Spin–orbit coupling takes the ground state's density of states at the Fermi level from 0.55 to 0.29 per eV per atom. So large a change may come from a sharp peak, and is then unreliable."]}, "run_times": {"this_property": ["HSE06 single point with band energies, 3 runs (12 atoms, 4×4×4 k-mesh, spin-polarised): from 19 min (bands at 17 k-points) to 24 min (bands at 16 k-points) on 16 vCPUs (Intel Xeon), summing to 62 min.", "PBEsol+U single point (12 atoms, 12 k-points, spin-polarised): 14 s on 4 vCPUs (Intel Xeon).", "HSE06 single point (12 atoms, 4×4×4 k-mesh, spin-polarised): 5.0 min on 16 vCPUs (AMD EPYC).", "Together these used 18 vCPU-hours."]}}